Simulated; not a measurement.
{"what": "The passage of one Sr atom through graphene with a six-atom hole (one ring) whose 6 rim atoms each carry one H.", "series": ["Metals through graphene with a six-atom hole (one ring) whose 6 rim atoms each carry one H (the metal changes)", "Sr through openings in graphene (the opening changes)", "Sr through sheets with a six-atom hole (one ring) whose 6 rim atoms each carry one H (the sheet changes)"], "method": "Plane-wave PAW DFT in our DFT code, with a smooth cutoff about 510 eV, Gaussian smearing of 0.05 eV, a dipole correction and a search for lower electronic states at each minimum and top. Structures, and every value that names no other method, are from r²SCAN+rVV10 on a shifted 2×2 k-mesh, at its own lattice constant. The values of HSE06+rVV10, rev-vdW-DF2, RPBE are single points at those structures, and not their own minima or saddles. HSE06's rVV10 has our DFT code's own fitted damping. RPBE has no dispersion. Each value under energies includes the change that r²SCAN+rVV10 gave on a shifted 4×4 k-mesh. The periodic cell is neutral, with one guest, and the sheet free-standing, with no substrate, metal film or field. Energies are static, with no zero-point or thermal terms, and with collinear spin and no spin–orbit coupling.", "search": "The learned potential PET-MAD-S 1.6 proposed the structures: it dropped the atom on up to ten spots of each face (or of one, where they're alike) and put it at 16 random places in the sheet, all within 3.4 Å of the defect's middle, and relaxed 12 ways through, of which 1 had its minima relaxed in DFT. The minima and tops given here were then relaxed in r²SCAN+rVV10, with every atom free and the cell fixed, the tops by a climbing elastic band. The atom was also dropped into the widest channel in r²SCAN+rVV10 itself. The path is the lowest over all those hops, which may be joined through copies by symmetry. Hops that looked far lower than the highest weren't climbed. No path was tried on which the atom stays behind in place of one of the sheet's, so a lower route may exist. The landings and the path were chosen on the coarser k-mesh. In choosing the deepest minimum, two more within 0.15 eV of the lowest were also compared on the finer one.", "lab_check": "The barriers are unchecked, as we found no measured one for a metal's passage through a known opening. Against related measurements, mostly on supported sheets or bulk crystals, r²SCAN+rVV10 missed two of our marks. Taking a top under the free atom's energy plus 0.3 eV as passable, it gave 4 of 5 reported outcomes (3 of them inferred with DFT's help), but not the only one that was blocked, Au at bilayer silica. For K on graphene it gave a binding 46% (0.46 eV) stronger, and a height just over 7% lower, than those on graphite, against marks of 25% and 7%. It met our marks on 6 bond lengths in graphene's holes (1.2% off on average; 4 are EXAFS fits of N-doped carbon powders) and on adatoms' sites and magnetism (5 of 6 right, but not Co's site).", "known_errors": "The search can miss a lower path or minimum. A second one, with other random starts and twice the effort, moved 5 of 58 random cases' barriers by over 0.1 eV: one down by 0.4 eV (53%), and four up by 8 to 14%. Another learned potential led DFT to a barrier over 0.1 eV lower in 2 of 27 (by 4 to 5%), and to such a deeper minimum in 1 of 28 (by 7% of its binding). Cells about twice as large moved 10 barriers by 0.05 eV on average (1.5% of their mean, but 45% of the smallest), and their binding energies by up to 7%, though the cases that depend most on the k-mesh weren't among them. In 4 cases VASP, on the same structures, differed by up to 0.02 eV in the barrier (at most 8%) and up to 0.13 eV in the binding energy (29% of that one).", "definitions": "A minimum counts if the guest has pulled none of the sheet's atoms from its place and lies within 4.2 Å of the defect's axis, or else only where no other was found. A landing is the lowest such one that an atom dropped from that side relaxed into, which can lie within the sheet, or at which the proposed paths stopped at over 0.5 Å from the middle on that side, if the way from there has the same top. A barrier is the path's top over that landing, so it leaves out the energy to get away again afterwards. The binding energy is the free atom's and the empty sheet's, less that of the deepest minimum that counts, which needn't lie on the path. A height is over the sheet's middle plane, as that lies about the atom. The solid metal is fcc Sr.", "empty_sheet": {"cell": "C66H6", "unstrained_lattice_constant_A": 2.455, "faces_are_alike": true, "widest_straight_channel_radius_to_the_nuclei_A": 1.82, "buckling_A": 0.02, "cell_moment_muB": {"r²SCAN+rVV10": 0.0, "HSE06+rVV10": 0.0, "rev-vdW-DF2": 0.0, "RPBE": 0.0}, "work_function_of_the_upper_face_eV": 4.26, "about": "This is the lowest form that was found from starts near the plain cut. One whose atoms have hopped to other sites could be lower.", "largest_move_as_the_opening_relaxed_A": 0.13}, "free_atom_moment_muB": {"r²SCAN+rVV10": 0.0, "HSE06+rVV10": 0.0, "rev-vdW-DF2": 0.0, "RPBE": 0.0}, "outcome": "In r²SCAN+rVV10 the cell's moment is 0 μB at the upper landing and 2 at the top, so the barrier assumes that the spin changes freely on the way.", "energies": {"barrier_from_above_eV": {"r²SCAN+rVV10": 1.62, "HSE06+rVV10": 1.94, "rev-vdW-DF2": 1.72, "RPBE": 1.62}, "binding_energy_eV": {"r²SCAN+rVV10": 1.23, "HSE06+rVV10": 1.0, "rev-vdW-DF2": 1.01, "RPBE": 0.47}, "top_over_the_free_atom_eV": {"r²SCAN+rVV10": 0.38, "HSE06+rVV10": 0.95, "rev-vdW-DF2": 0.71, "RPBE": 1.15}, "deepest_minimum_over_the_solid_metal_eV": {"r²SCAN+rVV10": 0.74}, "top_over_the_solid_metal_eV": {"r²SCAN+rVV10": 2.36}, "deepest_minimum_over_an_adatom_on_the_perfect_sheet_eV": {"r²SCAN+rVV10": 0.02, "HSE06+rVV10": 0.02, "rev-vdW-DF2": -0.08, "RPBE": -0.11}, "top_over_an_adatom_on_the_perfect_sheet_eV": {"r²SCAN+rVV10": 1.64, "HSE06+rVV10": 1.96, "rev-vdW-DF2": 1.64, "RPBE": 1.51}}, "agreement": {"barrier_from_above": "The 4 functionals span 0.32 eV (20% of r²SCAN+rVV10's value), and agree on the sign.", "binding_energy": "The 4 functionals span 0.76 eV (62% of r²SCAN+rVV10's value), and agree on the sign.", "top_over_the_free_atom": "The 4 functionals span 0.77 eV (203% of r²SCAN+rVV10's value), and agree on the sign."}, "rates": {"about": "log₁₀ of the passages a second of an atom at the upper landing, by Arrhenius's law with an assumed, and not calculated, attempt frequency of 10¹³ per second. It leaves out getting away on the far side, and the atom's leaving by easier ways.", "at_100_C": {"r²SCAN+rVV10": -8.9, "HSE06+rVV10": -13.2, "rev-vdW-DF2": -10.2, "RPBE": -8.9, "spread_in_decades": 4.3}, "at_400_C": {"r²SCAN+rVV10": 0.9, "HSE06+rVV10": -1.5, "rev-vdW-DF2": 0.1, "RPBE": 0.9, "spread_in_decades": 2.4}}, "landing_from_above": {"height_A": 2.33, "nearest_neighbours_A": {"C": [2.59, 2.59, 2.84, 2.85]}, "guest_hirshfeld_moment_muB": 0.43, "guest_bader_charge_e": 1.09, "largest_move_of_a_sheet_atom_A": 0.49, "cell_moment_muB": {"r²SCAN+rVV10": 0.01, "HSE06+rVV10": 0.0, "rev-vdW-DF2": 0.0, "RPBE": 0.0}, "work_function_of_the_upper_face_eV": 3.11}, "top_of_the_path": {"height_A": -0.01, "nearest_neighbours_A": {"H": [2.28, 2.29, 2.31, 2.31, 2.36, 2.36], "C": [2.79, 2.79]}, "guest_hirshfeld_moment_muB": 0.19, "guest_bader_charge_e": 1.51, "largest_move_of_a_sheet_atom_A": 1.29, "cell_moment_muB": {"r²SCAN+rVV10": 1.96, "HSE06+rVV10": 2.0, "rev-vdW-DF2": 0.88, "RPBE": 1.59}, "about_the_moments": "On the finer k-mesh r²SCAN+rVV10 gives the cell 0.0 μB, so these moments, and the splitting of any levels, come partly from the coarser one.", "work_function_of_the_upper_face_eV": 3.6, "energy_of_bending_the_sheet_alone_eV": 2.11}, "path": {"about": "From above to below, in r²SCAN+rVV10, without the finer mesh. Energies count from the landing from above, and the images' include the smearing's entropy.", "steps": [{"minimum_eV": 0.0, "height_A": 2.33, "nearest_neighbours_A": {"C": [2.59, 2.59, 2.84, 2.85]}}, {"hop": "climbed", "top_eV": 1.64, "images_height_A": [2.33, 2.39, 2.41, 2.4, 2.2, -0.01, -2.17, -2.41, -2.33], "images_eV": [0.03, 0.12, 0.07, 0.07, 0.33, 1.64, 0.33, 0.12, 0.03], "images_cell_moment_muB": [0.0, 0.0, 1.0, 1.0, 0.1, 2.0, 0.1, 1.3, 0.0], "its_dips_relaxed": [{"minimum_eV": 0.04, "height_A": 2.45, "nearest_neighbours_A": {"C": [2.78, 2.81, 2.84, 2.88, 2.91, 2.93]}}]}, {"minimum_eV": 0.0, "height_A": -2.33, "nearest_neighbours_A": {"C": [2.59, 2.59, 2.84, 2.85]}}], "crosses_this_far_from_the_axis_A": 0.1}, "structures": {"about": "Cartesian positions in Å, from r²SCAN+rVV10, of the guest and of 24 of the sheet's atoms about its way.", "cell": [[14.728, 0.0, 0.0], [-7.364, 12.755, 0.0], [0.0, 0.0, 14.0]], "empty": ["C -1.22 3.55 0.00", "C 0.00 2.89 -0.01", "C 2.47 -2.83 0.00", "C 2.51 -1.45 0.00", "C 2.51 1.45 -0.01", "C 3.69 0.72 0.00", "C 1.22 3.55 -0.01", "C 2.47 2.83 -0.01", "C 3.69 -0.72 0.00", "C -3.69 0.72 0.00", "C -2.47 -2.83 0.01", "C -1.22 -3.55 0.01", "C -3.69 -0.72 0.00", "C -2.51 -1.45 0.01", "C -2.50 1.45 0.00", "C -2.47 2.83 0.00", "C 0.00 -2.89 0.01", "C 1.22 -3.55 0.00", "H -1.57 -0.91 0.01", "H -1.57 0.91 0.00", "H 0.00 1.82 -0.01", "H 1.57 0.91 -0.01", "H 1.57 -0.91 0.00", "H 0.00 -1.82 0.01"], "landing_from_above": ["Sr -1.67 -2.89 2.06", "C -1.22 3.55 0.14", "C 0.00 2.89 0.21", "C 2.47 -2.84 -0.03", "C 2.50 -1.45 0.03", "C 2.51 1.45 0.20", "C 3.68 0.72 0.14", "C 1.22 3.55 0.18", "C 2.47 2.83 0.18", "C 3.68 -0.72 0.09", "C -3.69 0.72 -0.03", "C -2.47 -2.85 -0.40", "C -1.23 -3.56 -0.40", "C -3.69 -0.71 -0.12", "C -2.48 -1.44 -0.25", "C -2.50 1.44 0.03", "C -2.47 2.83 0.09", "C 0.00 -2.87 -0.25", "C 1.22 -3.55 -0.12", "H -1.58 -0.89 -0.47", "H -1.57 0.90 0.03", "H 0.00 1.82 0.26", "H 1.58 0.91 0.26", "H 1.57 -0.91 0.03", "H 0.02 -1.82 -0.48"], "top_of_the_path": ["Sr -0.08 -0.12 -0.01", "C -1.22 3.57 0.42", "C 0.03 2.92 0.43", "C 2.47 -2.86 -0.54", "C 2.53 -1.46 -0.73", "C 2.51 1.49 -0.42", "C 3.70 0.73 -0.41", "C 1.23 3.56 0.11", "C 2.47 2.85 -0.10", "C 3.70 -0.71 -0.53", "C -3.71 0.71 0.53", "C -2.46 -2.85 0.10", "C -1.24 -3.56 -0.11", "C -3.70 -0.72 0.41", "C -2.48 -1.47 0.42", "C -2.53 1.46 0.73", "C -2.47 2.85 0.53", "C -0.03 -2.88 -0.43", "C 1.22 -3.56 -0.42", "H -1.73 -1.17 1.16", "H -1.71 0.99 1.28", "H 0.13 1.97 0.95", "H 1.65 1.10 -0.95", "H 1.71 -0.99 -1.28", "H -0.15 -2.09 -1.17"]}, "run_times": ["relaxation with r²SCAN+rVV10 in our DFT code (2 atoms): 4 s on 8 vCPUs (AMD EPYC).", "starting structures, relaxed by the learned potential PET-MAD-S 1.6 (72 atoms): 65 s on 4 vCPUs (AMD EPYC).", "r²SCAN+rVV10 relaxations in our DFT code, with searches for lower electronic states, 10 runs (72 to 73 atoms): 57 to 624 s each on 16 vCPUs (AMD EPYC, Intel Xeon).", "a search for resting places and paths, by the learned potential PET-MAD-S 1.6 (73 atoms): 959 s on 8 vCPUs (Intel Xeon).", "r²SCAN+rVV10 climbing elastic band in our DFT code, with a search for lower electronic states at its top (73 atoms): 2,472 s on 16 vCPUs (AMD EPYC).", "single points in our DFT code, with searches for lower electronic states, by r²SCAN+rVV10, rev-vdW-DF2, RPBE, 6 runs (1 to 73 atoms): 69 to 1,027 s each on 16 vCPUs (AMD EPYC, AMD EPYC 9755, Intel Xeon, Intel Xeon Platinum 8259CL).", "HSE06+rVV10 single point in our DFT code, started from r²SCAN+rVV10's, with searches for lower electronic states, 2 runs (73 atoms): 1,155 to 1,936 s each on 16 vCPUs (Intel Xeon).", "single points in our DFT code, with searches for lower electronic states, by r²SCAN+rVV10 (72 atoms): 340 s on 16 vCPUs (Intel Xeon).", "HSE06+rVV10 single point in our DFT code, started from r²SCAN+rVV10's, with searches for lower electronic states, 2 runs (1 to 72 atoms): 14 to 26 s each on one H200.", "r²SCAN+rVV10 relaxation of the solid metal in our DFT code (1 atoms): 63 s on 8 vCPUs (AMD EPYC)."]}